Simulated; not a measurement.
{"formula": "Ba8PtAu2Zn", "space_group": "P2/m", "property": "relaxed structure and formation energy", "method": {"name": "r²SCAN", "program": "our DFT code", "known_error": "On alloys and other crystals with few anions or none in our tests, it missed measured formation enthalpies by 0.05 eV per atom and volumes by 1.5% on average. Its competing phases and elements may have used any of our builds. Put on one zero, their energies agreed within 0.13 meV per atom in nine of ten, but about one magnetic run in fifty ended in another state."}, "notes": ["A learned potential took the relaxation's first steps, and DFT finished it. No distortion of lower symmetry was looked for, except any that an order of spins or orbitals brings, so the crystal may be unstable against one.", "The values with spin–orbit coupling rest on a further run, with no atom moved and the spins started along c. All the others leave it out. In our tests on six compounds, our DFT code and VASP differed by 0.01 eV per atom on average in the coupling's effect on the formation energy.", "The hull is built from a list of measured and predicted phases of these elements, in the same method. Most of those were relaxed by a learned potential and then loosely by DFT, which in a few left the potential's cell as it was.", "In our tests the cohesive energies of 22 transition metals missed by 0.4 eV per atom on average, and a compound carries its elements' errors in proportion.", "The states at the Fermi level are averaged over about 0.1 eV.", "A label such as Ba1 counts that element's sites, in the structure's order.", "The formation energy is relative to bcc Ba, fcc Pt, fcc Au and hcp Zn.", "Our list of phases has no other structure of this formula, so none was compared."], "caution": "Some of these results are doubtful; see the notes after them.", "structure": {"cell": {"a": 7.697, "b": 9.738, "c": 7.828, "beta": 90.6}, "sites": [["Ba", "2m", 0.2791, 0, 0.6969], ["Ba", "2n", 0.2909, 0.5, 0.6835], ["Ba", "4o", 0.2089, 0.2327, 0.1861], ["Pt", "1a", 0, 0, 0], ["Au", "2l", 0.5, 0.2467, 0.5], ["Zn", "1b", 0, 0.5, 0]], "relaxed_in": "r²SCAN", "before_relaxation": {"source": "a calculated one from the Alexandria database", "space_group": "P2/m", "cell": {"a": 7.648, "b": 9.789, "c": 7.916, "beta": 90.39}, "sites": [["Ba", "2m", 0.2648, 0, 0.6844], ["Ba", "2n", 0.2751, 0.5, 0.6707], ["Ba", "4o", 0.2235, 0.2331, 0.1733], ["Pt", "1a", 0, 0, 0], ["Au", "2l", 0.5, 0.2475, 0.5], ["Zn", "1b", 0, 0.5, 0]]}}, "values": {"formation_energy_eV_per_atom": -0.474, "energy_above_hull_meV_per_atom": 31, "cohesive_energy_eV_per_atom": 3.0, "band_gap_eV": 0.0, "states_at_fermi_level_per_eV_per_atom": 0.79, "unenhanced_sommerfeld_coefficient_mJ_per_K2_per_mol_of_atoms": 1.87, "density_g_per_cm3": 4.96, "volume_Å3_per_atom": 48.89, "magnetic_order": "ferromagnetic", "kind_of_order_is_decided_in_this_method": false, "net_moment_μB_per_formula_unit": 0.28, "formation_energy_with_spin_orbit_eV_per_atom": -0.46, "band_gap_with_spin_orbit_eV": 0.0, "states_at_fermi_level_with_spin_orbit_per_eV_per_atom": 0.82, "dimensions_of_bonding": 3, "is_polar": false, "nearest_neighbours_Å": {"Ba–Pt": 3.13, "Ba–Au": 3.28, "Ba–Zn": 3.36}, "neighbours": {"Ba1": "1 Pt at 3.22 Å and 2 Au at 3.33 Å", "Ba2": "2 Au at 3.28 Å and 1 Zn at 3.36 Å", "Ba3": "1 Pt at 3.13 Å, 1 Au at 3.31 Å and 1 Zn at 3.38 Å", "Pt": "6 Ba (4 at 3.13 and 2 at 3.22 Å) [octahedron]", "Au": "6 Ba (2 at 3.28, 2 at 3.31 and 2 at 3.33 Å) [octahedron, angles 83 to 95°]", "Zn": "6 Ba (2 at 3.36 and 4 at 3.38 Å) [octahedron, angles 79 to 101°]"}, "lowest_mixture_of_other_formulas": [{"formula": "Ba2Au", "space_group": "Fd-3m", "share_of_atoms": 0.5, "formation_energy_eV_per_atom": -0.562, "structure_is_from": "Alexandria"}, {"formula": "Ba3Pt", "space_group": "R-3", "share_of_atoms": 0.333, "formation_energy_eV_per_atom": -0.579, "structure_is_from": "our own calculations"}, {"formula": "Ba2Zn3", "space_group": "Immm", "share_of_atoms": 0.104, "formation_energy_eV_per_atom": -0.215, "structure_is_from": "Alexandria"}, {"formula": "Ba2Zn", "space_group": "I4/mmm", "share_of_atoms": 0.062, "formation_energy_eV_per_atom": -0.149, "structure_is_from": "the Materials Project"}], "energy_above_that_mixture_meV_per_atom": 31}, "notes_on_the_results": {"notes": ["The magnetic order is undecided, since no order with opposed spins was tried. DFT often gives a metal weak moments that the real one lacks, so this one's may not be real."]}, "run_times": {"relaxation_and_ground_state": ["The learned potential PET-MAD, first guess at the structure, which DFT may not use (12 atoms): 17 s on 4 vCPUs (AMD EPYC).", "Our DFT code, r²SCAN single point, 2 runs (12 atoms): 17 s (60 k-points, light settings) and 64 s (3×3×3 k-mesh, spin-polarised) on 4 vCPUs (AMD EPYC).", "Our DFT code, r²SCAN single point, 2 runs (12 atoms, 60 k-points, spin-polarised, light settings): 36 to 37 s each on 16 vCPUs (AMD EPYC).", "Our DFT code, r²SCAN relaxation, 4 runs (12 atoms): from 19 s (150 k-points, 2 steps) to 2.7 min (72 k-points, spin-polarised, 8 steps) on 16 vCPUs (AMD EPYC), summing to 5.7 min.", "Our DFT code, r²SCAN single point with band energies (12 atoms, 150 k-points, bands at 138 k-points, spin-polarised): 2.1 min on 16 vCPUs (AMD EPYC).", "Our DFT code, r²SCAN single point with density of states (12 atoms, 45 k-points, 360-point k-mesh for the density of states, spin-polarised): 49 s on 16 vCPUs (AMD EPYC).", "Our DFT code, r²SCAN+SOC single point with density of states (12 atoms, 45 k-points, 360-point k-mesh for the density of states): 4.2 min on 16 vCPUs (AMD EPYC).", "Together these used 3.9 vCPU-hours."]}}